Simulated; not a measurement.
{"formula": "Cu2ZnSiTe2S2", "space_group": "C2", "property": "elastic stiffness", "method": {"name": "r²SCAN, from the stresses under strains of about 1% with the atoms relaxed, at 0 K", "program": "dft", "known_error": "In our tests of r²SCAN on semiconductors and insulators without moments, the bulk modulus was typically 6% from the measured one (167 crystals), and the shear modulus 4%, mostly too high (57)."}, "notes": ["The constants are the independent ones, in Voigt's notation, with x along a and y in the plane of a and b.", "The first three moduli are a polycrystal's, as Hill's means of Reuss's and Voigt's bounds, and they give the sound speeds and the Debye temperature. The hydrostatic bulk modulus is a single crystal's, in the limit of zero pressure. The minimum conductivity is Cahill's estimate of what vibrations alone would carry in the same solid fully disordered, at high temperature, and isn't the crystal's.", "An elastically stable crystal can still have unstable vibrations.", "The values leave out spin–orbit coupling.", "The remaining notes are on the crystal's structure and ground state.", "r²SCAN puts Cu's and Ag's filled d levels too high, so such a compound's gap is typically 0.6 to 1.1 eV too narrow, and can close."], "structure": {"cell": {"a": 12.405, "b": 5.602, "c": 5.575, "beta": 115.35}, "sites": [["Cu", "4c", 0.2496, 0, 0.3062], ["Zn", "2a", 0, 0.4745, 0], ["Si", "2b", 0, 0.0402, 0.5], ["Te", "4c", 0.1335, 0.7689, 0.871], ["S", "4c", 0.1192, 0.245, 0.383]], "relaxed_in": "r²SCAN", "starting_structure": "a calculated one from the Open Quantum Materials Database"}, "values": {"bulk_modulus_GPa": 69.2, "shear_modulus_GPa": 32.1, "young_modulus_GPa": 83.3, "poisson_ratio": 0.3, "elastically_stable": true, "elastic_constants_GPa": {"C11": 112, "C12": 55.9, "C13": 42.9, "C22": 95.6, "C23": 55.3, "C33": 107, "C44": 43.0, "C55": 30.4, "C66": 45.2, "C15": -13.1, "C25": 2.2, "C35": 10.8, "C46": 2.6}, "density_g_per_cm3": 5.12, "hydrostatic_bulk_modulus_GPa": 69.2, "bulk_modulus_bounds_GPa": [69.2, 69.2], "shear_modulus_bounds_GPa": [29.7, 34.5], "universal_anisotropy_index": 0.8, "bulk_over_shear_modulus": 2.16, "young_moduli_along_x_y_z_GPa": [69.7, 54.8, 69.0], "linear_compressibilities_along_x_y_z_per_TPa": [4.51, 4.93, 5.0], "longitudinal_sound_speed_km_per_s": 4.68, "transverse_sound_speed_km_per_s": 2.5, "mean_sound_speed_km_per_s": 2.79, "debye_temperature_K": 298, "minimum_lattice_thermal_conductivity_W_per_m_K": 0.69}, "ground_state": {"method": "r²SCAN", "program": "dft", "energy_above_hull_meV_per_atom": 54, "magnetic_order": "none"}, "run_times": {"this_property": ["r²SCAN relaxation in a fixed cell for the elastic constants, 9 runs (8 atoms, 120 k-points): from 35 s to 1.8 min (both of those: 5 steps) on 4 vCPUs, summing to 8.1 min."]}}